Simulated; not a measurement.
{"material": "amorphous SiO₂/largely crystalline HfO₂ with an oxide layer of 75% Sr and 25% Te", "family": "dipole layers between amorphous silica and largely crystalline hafnia", "design": {"dopant": "Te", "codopant": "Sr", "share": 75}, "added_cations_1e14_per_cm2": {"Sr": 5.44, "Te": 1.81}, "method": "Learned potentials made this structure. NEP89 quenched the two films, and PET-MAD relaxed them, and then, with every mass set to 25 u, melted the middle of the stack at 5000 K, held it at 3200 K for 4.5 ps, cooled it to 1400 K in 9 ps and then to 100 K, and relaxed it. r²SCAN at 500 eV (PAW, Γ point, dipole correction) then relaxed it for up to 12 steps, towards 0.12 eV/Å. Atoms tagged 0 stayed where the potentials put them, and those tagged 2 moved as one body. The undoped stacks' and crystalline oxides' values were calculated beforehand in the DFT code, with the same PAW files. A threshold shift is the vacuum step of a blank, which is the same stack with a layer of HfO₂, less this stack's.", "check_against_measurements": "This method missed its check: for six elements, differences between mean shifts were 0.32 V off, where 0.25 was allowed and predicting no change gives 0.44. That supports a large change's direction, and not its size. The other quantities are unchecked. Measured with Sr alone, in other stacks: the most negative of five caps of unknown dose (Kirsch et al., Applied Physics Letters, 2008), whose shifts were 0.25 to 0.6 V in size (Sivasubramani et al., VLSI Symposium 2007). No measured shift was compared for Te.", "limits": "There is no silicon channel, gate metal or fixed charge, and the layer was put at the interface by hand. The potentials have no explicit long-range electrostatics. PET-MAD's energies favour large dipoles more than r²SCAN's do, so it probably exaggerates differences between layers. The slab's free faces can set its gap. The melt's height is fixed by an assumed volume for each oxide, which the added thickness mostly repeats.", "note": "This is one small glass. Its step scatters from glass to glass by 0.6 to 1.2 V, depending on the layer, so only the mean of many is a prediction. A state's shares are as the DFT code divides it among the atoms, and another division would give other shares.", "zero_of_the_shifts": "The blank only adds HfO₂ to HfO₂, which should shift nothing, yet its vacuum step lies 0.26 ± 0.05 V from that of the stack with no layer, for an unknown cause. So the zero of these shifts is unsure by about that much, and those from the blank were mostly more negative than the measured ones.", "threshold_shift_of_all_cells_V": {"mean": -1.175, "standard_error": 0.09, "cells": 128, "mean_from_the_stack_with_no_layer": -0.911}, "r2SCAN": {"vacuum_step_hafnia_less_silica_eV": -0.59, "slab_gap_eV": 3.628, "highest_filled_state_shares": {"Si": 0.0, "O": 0.95, "Hf": 0.05, "Sr": 0.0, "Te": 0.0}, "lowest_empty_state_shares": {"Si": 0.03, "O": 0.44, "Hf": 0.0, "Sr": 0.03, "Te": 0.5}, "threshold_shift_V": -1.342, "largest_force_left_eV_per_angstrom": 0.099, "dopants": {"Sr": {"effective_coordination_number": 5.13, "oxygen_bond_angstrom": 2.523, "share_of_its_oxygens_on_Si": 0.5, "share_of_its_oxygens_on_Hf": 0.5}, "Te": {"effective_coordination_number": 3.27, "oxygen_bond_angstrom": 1.914, "share_of_its_oxygens_on_Si": 0.57, "share_of_its_oxygens_on_Hf": 0.14}}, "Si_O_Si_bridges": 42, "oxygens_on_one_Si": 12, "O_O_bonds": 0}, "structure_from_the_learned_potentials": {"cell_angstrom": [10.5, 10.5, 29.0], "elements": "Si O O O O Si Si O O O Si O Si O O Si Si O Si Si O O O O O O O Si O O Si O O O O O O O Si O Si Si O O Si O Si O O O O Si O O O O Si O O O Si O O Si O O Si O O Si Si Si O Hf Hf O O O O O O O O Hf O Hf O O O O O Hf O Hf O Hf O O O O O Hf Hf O O Hf Hf O O O O O Hf Hf O O O O Hf Hf O O O O Hf Hf O O O O Hf Hf O O Hf Hf O Hf Hf O O O Hf O Sr O O O O O O O Sr O Sr Sr O O Sr Sr Te Te", "tags": "000001011011011100101010101100101100001101100101011011011110000110100100221222121111112221212121122121112212111222111122122112111222222112212211111111111111111111", "positions_angstrom": [[2.89, 8.423, 5.626], [7.888, 6.806, 5.975], [8.286, 2.009, 6.953], [9.665, 8.575, 5.478], [4.387, 8.602, 5.051], [6.957, 1.831, 15.716], [6.776, 9.222, 8.508], [3.98, 2.835, 9.757], [0.442, 4.62, 12.837], [8.072, 8.752, 7.644], [9.754, 8.63, 11.103], [9.35, 7.49, 10.014], [1.938, 3.24, 6.694], [7.151, 0.034, 9.424], [6.242, 6.368, 14.657], [9.344, 5.889, 9.709], [1.843, 8.073, 8.168], [3.144, 2.26, 6.214], [10.298, 7.915, 14.074], [1.388, 6.0, 6.168], [6.304, 2.959, 10.486], [4.971, 0.527, 5.461], [10.394, 7.881, 12.376], [1.742, 9.541, 5.269], [0.26, 5.334, 10.19], [8.966, 5.626, 8.163], [6.479, 4.587, 12.417], [6.753, 4.51, 10.829], [0.643, 9.047, 7.626], [0.4, 2.81, 6.389], [0.02, 0.904, 9.995], [2.182, 4.626, 5.931], [5.736, 5.606, 10.165], [8.252, 5.016, 10.547], [7.006, 9.18, 5.216], [5.868, 2.868, 5.906], [1.496, 6.551, 7.7], [10.315, 5.756, 5.871], [2.772, 7.767, 11.229], [6.362, 8.055, 9.534], [8.16, 8.385, 6.05], [7.788, 0.365, 10.93], [6.73, 0.747, 12.033], [10.125, 0.452, 5.999], [8.85, 5.644, 6.539], [9.119, 1.336, 10.73], [0.329, 9.528, 6.089], [4.387, 7.686, 11.169], [4.987, 1.571, 7.965], [0.187, 9.827, 10.435], [2.164, 6.382, 11.723], [9.874, 1.693, 6.97], [1.446, 1.668, 10.265], [2.498, 8.846, 12.416], [2.157, 7.042, 5.191], [6.814, 7.225, 12.05], [5.819, 7.13, 10.723], [2.228, 3.975, 10.997], [8.402, 9.436, 11.519], [5.635, 9.435, 7.381], [4.702, 1.822, 6.372], [6.578, 3.609, 8.267], [3.113, 8.473, 7.243], [1.175, 5.091, 11.529], [6.773, 3.657, 18.278], [1.97, 3.516, 8.278], [2.358, 2.963, 9.776], [10.328, 1.296, 8.455], [8.047, 4.34, 6.075], [5.443, 2.694, 9.08], [7.188, 3.207, 6.797], [5.518, 9.542, 5.768], [3.429, 2.167, 22.121], [10.428, 0.697, 23.514], [3.368, 1.587, 16.075], [6.925, 2.167, 22.126], [5.174, 4.654, 23.891], [5.18, 7.095, 23.942], [6.873, 8.792, 18.282], [5.181, 9.904, 23.887], [8.669, 8.999, 20.248], [3.158, 0.096, 14.743], [0.598, 6.804, 14.931], [3.382, 10.01, 19.709], [5.156, 8.708, 20.291], [10.481, 5.065, 19.727], [10.426, 4.695, 21.934], [10.423, 7.418, 22.129], [10.434, 9.946, 21.93], [8.356, 2.266, 16.506], [1.681, 9.901, 23.885], [5.181, 7.457, 18.595], [3.426, 4.695, 21.936], [3.425, 4.929, 19.674], [10.427, 2.169, 22.128], [6.902, 4.978, 19.838], [1.748, 6.005, 19.593], [3.427, 7.416, 22.131], [8.675, 4.654, 23.89], [8.641, 6.192, 20.174], [6.931, 7.414, 22.123], [1.594, 2.254, 18.618], [8.614, 7.485, 18.63], [1.689, 3.545, 20.257], [1.681, 1.843, 23.938], [3.43, 0.697, 23.512], [5.237, 2.18, 18.744], [8.673, 7.099, 23.949], [6.933, 6.304, 18.182], [5.071, 0.688, 20.066], [8.636, 3.612, 20.234], [3.433, 9.941, 21.931], [6.927, 5.948, 23.518], [8.675, 3.284, 22.416], [3.468, 3.417, 18.27], [3.93, 6.048, 17.827], [10.499, 3.624, 18.266], [10.067, 1.104, 18.688], [6.926, 0.699, 23.517], [8.676, 8.534, 22.414], [7.255, 1.194, 18.949], [1.674, 4.651, 23.89], [8.681, 9.907, 23.882], [5.144, 6.074, 20.096], [8.67, 2.582, 18.453], [1.676, 8.532, 22.414], [1.676, 8.766, 20.226], [3.654, 8.752, 18.176], [5.195, 3.531, 20.293], [5.175, 1.847, 23.944], [5.176, 3.286, 22.416], [5.18, 8.532, 22.415], [1.671, 7.093, 23.944], [6.928, 9.944, 21.933], [10.422, 5.947, 23.52], [6.786, 10.01, 19.862], [1.708, 0.734, 19.928], [1.678, 3.285, 22.414], [3.424, 5.946, 23.521], [3.457, 0.992, 18.128], [8.675, 1.847, 23.943], [6.928, 4.692, 21.935], [0.075, 9.936, 19.797], [10.038, 6.226, 18.064], [5.356, 4.626, 16.195], [2.199, 8.144, 9.74], [7.3, 0.34, 15.236], [5.526, 1.796, 16.682], [0.205, 9.412, 14.511], [3.475, 3.24, 15.062], [8.607, 7.722, 14.209], [6.575, 2.999, 14.705], [1.124, 4.409, 15.003], [1.457, 1.901, 16.57], [6.732, 9.335, 13.557], [9.697, 0.13, 16.236], [3.625, 0.84, 12.17], [10.131, 8.914, 18.091], [5.197, 2.516, 12.797], [1.629, 7.413, 17.506], [2.198, 0.126, 13.051], [7.603, 6.017, 13.477]]}, "structure_after_r2SCAN": {"cell_angstrom": [10.5, 10.5, 29.0], "elements": "Si O O O O Si Si O O O Si O Si O O Si Si O Si Si O O O O O O O Si O O Si O O O O O O O Si O Si Si O O Si O Si O O O O Si O O O O Si O O O Si O O Si O O Si O O Si Si Si O Hf Hf O O O O O O O O Hf O Hf O O O O O Hf O Hf O Hf O O O O O Hf Hf O O Hf Hf O O O O O Hf Hf O O O O Hf Hf O O O O Hf Hf O O O O Hf Hf O O Hf Hf O Hf Hf O O O Hf O Sr O O O O O O O Sr O Sr Sr O O Sr Sr Te Te", "tags": "000001011011011100101010101100101100001101100101011011011110000110100100221222121111112221212121122121112212111222111122122112111222222112212211111111111111111111", "positions_angstrom": [[2.89, 8.423, 5.626], [7.888, 6.806, 5.975], [8.286, 2.009, 6.953], [9.665, 8.575, 5.478], [4.387, 8.602, 5.051], [6.138, 2.022, 15.588], [6.776, 9.222, 8.508], [3.953, 2.766, 9.782], [0.311, 4.594, 12.752], [8.072, 8.752, 7.644], [9.608, 8.69, 11.092], [9.312, 7.512, 10.011], [1.938, 3.24, 6.694], [7.124, 0.084, 9.344], [5.775, 6.582, 14.512], [9.324, 5.911, 9.707], [1.843, 8.073, 8.168], [3.144, 2.26, 6.214], [9.866, 8.104, 14.08], [1.388, 6.0, 6.168], [6.265, 3.034, 10.478], [4.971, 0.527, 5.461], [10.181, 8.006, 12.425], [1.742, 9.541, 5.269], [0.249, 5.337, 10.139], [8.966, 5.626, 8.163], [6.422, 4.662, 12.41], [6.726, 4.574, 10.837], [0.643, 9.047, 7.626], [0.4, 2.81, 6.389], [-0.054, 0.943, 10.007], [2.182, 4.626, 5.931], [5.684, 5.629, 10.129], [8.223, 5.058, 10.542], [7.006, 9.18, 5.216], [5.868, 2.868, 5.906], [1.496, 6.551, 7.7], [10.315, 5.756, 5.871], [2.681, 7.773, 11.244], [6.298, 8.089, 9.531], [8.16, 8.385, 6.05], [7.686, 0.437, 10.873], [6.559, 0.846, 11.889], [10.125, 0.452, 5.999], [8.85, 5.644, 6.539], [9.038, 1.396, 10.708], [0.329, 9.528, 6.089], [4.299, 7.7, 11.162], [4.987, 1.571, 7.965], [0.098, 9.866, 10.448], [2.058, 6.402, 11.743], [9.874, 1.693, 6.97], [1.371, 1.718, 10.304], [2.411, 8.83, 12.457], [2.157, 7.042, 5.191], [6.713, 7.27, 12.003], [5.731, 7.149, 10.692], [2.243, 4.016, 10.988], [8.247, 9.495, 11.439], [5.635, 9.435, 7.381], [4.702, 1.822, 6.372], [6.578, 3.609, 8.267], [3.113, 8.473, 7.243], [1.116, 5.087, 11.509], [5.925, 3.974, 18.066], [1.97, 3.516, 8.278], [2.328, 2.972, 9.782], [10.328, 1.296, 8.455], [8.047, 4.34, 6.075], [5.432, 2.704, 9.08], [7.188, 3.207, 6.797], [5.518, 9.542, 5.768], [2.547, 2.522, 21.918], [9.546, 1.051, 23.311], [2.624, 1.798, 15.947], [6.042, 2.521, 21.922], [4.292, 5.009, 23.687], [4.298, 7.45, 23.738], [5.99, 9.126, 18.07], [4.298, 10.258, 23.684], [7.795, 9.329, 20.044], [2.584, 0.198, 14.714], [0.047, 6.928, 14.933], [2.516, 10.328, 19.526], [4.281, 9.036, 20.087], [9.607, 5.394, 19.513], [9.544, 5.049, 21.73], [9.541, 7.773, 21.925], [9.552, 10.3, 21.726], [7.536, 2.45, 16.354], [0.799, 10.256, 23.682], [4.307, 7.788, 18.391], [2.544, 5.05, 21.732], [2.562, 5.26, 19.464], [9.544, 2.524, 21.924], [6.038, 5.316, 19.631], [0.881, 6.322, 19.378], [2.545, 7.77, 21.928], [7.792, 5.009, 23.686], [7.759, 6.544, 19.976], [6.049, 7.769, 21.919], [0.746, 2.566, 18.434], [7.738, 7.816, 18.427], [0.81, 3.872, 20.048], [0.799, 2.197, 23.734], [2.547, 1.051, 23.309], [4.398, 2.498, 18.595], [7.791, 7.453, 23.745], [6.061, 6.625, 17.971], [4.212, 1.009, 19.891], [7.784, 3.968, 20.022], [2.551, 10.295, 21.727], [6.045, 6.303, 23.314], [7.793, 3.639, 22.213], [2.617, 3.727, 18.083], [3.082, 6.35, 17.621], [9.658, 3.947, 18.031], [9.242, 1.435, 18.491], [6.044, 1.053, 23.313], [7.794, 8.889, 22.21], [6.434, 1.545, 18.868], [0.792, 5.005, 23.686], [7.799, 10.262, 23.678], [4.274, 6.414, 19.894], [7.833, 2.895, 18.268], [0.794, 8.886, 22.21], [0.798, 9.098, 20.027], [2.781, 9.078, 17.982], [4.339, 3.878, 20.092], [4.292, 2.202, 23.74], [4.294, 3.641, 22.212], [4.298, 8.887, 22.211], [0.788, 7.448, 23.74], [6.045, 10.299, 21.729], [9.54, 6.301, 23.316], [5.92, 10.329, 19.667], [0.847, 1.057, 19.742], [0.796, 3.639, 22.21], [2.542, 6.301, 23.318], [2.614, 1.312, 17.983], [7.793, 2.202, 23.74], [6.046, 5.047, 21.731], [-0.795, 10.261, 19.601], [9.148, 6.547, 17.868], [4.595, 4.942, 16.012], [2.141, 8.168, 9.747], [6.484, 0.565, 15.012], [4.743, 1.949, 16.57], [-0.224, 9.577, 14.558], [2.768, 3.439, 14.962], [8.168, 7.969, 14.12], [5.772, 3.242, 14.632], [0.498, 4.512, 15.039], [0.672, 2.149, 16.361], [6.123, 9.476, 13.364], [9.003, 0.435, 16.031], [3.522, 0.752, 12.253], [9.263, 9.248, 17.89], [4.854, 2.68, 12.563], [0.782, 7.729, 17.29], [1.954, 0.122, 12.933], [7.289, 6.185, 13.575]]}, "run_times": ["melt and quench of 2 cells with the learned potential PET-MAD, 64 runs (162 atoms): 2,706 to 5,179 s each on 4 vCPUs (AMD EPYC, Intel Xeon).", "r²SCAN relaxation, 128 runs (162 atoms): 121 to 1,333 s each on 16 vCPUs (AMD EPYC, Intel Xeon).", "HSE06 single point, 4 runs (162 atoms): 609 to 1,243 s each on 16 vCPUs (AMD EPYC, Intel Xeon)."]}